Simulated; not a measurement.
{"formula": "Ba3MgSi2O8", "space_group": "P-3", "property": "surface energy and band edges", "of": {"face": "(1 0 -1 1)", "terminations": ["O (out of Ba3O4), with O (out of MgO3) at 1.05 Å, Si at 1.29 Å, O at 1.62 Å, 2 Ba (out of 3 Ba) at 1.78 Å, O at 2.25 Å, MgO2 (out of MgO3) at 2.63 Å, O at 2.97 Å, Si at 3.21 Å, Ba3O3 (out of Ba3O4) at 3.63 Å and Si at 4.18 Å beneath it as cut", "O (out of Ba3O4), with O (out of MgO3) at 1.05 Å, Si at 1.29 Å, O at 1.62 Å, Ba (out of 3 Ba) at 1.74 Å, O at 2.25 Å, MgO2 (out of MgO3) at 2.63 Å, O at 2.98 Å, Si at 3.21 Å, Ba3O3 (out of Ba3O4) at 3.63 Å and Si at 4.18 Å beneath it as cut"]}, "method": {"name": "r²SCAN on a slab", "program": "dft"}, "notes": ["The cut isn't flat, but goes round some atoms.", "The cut breaks 25.8 Ba–O (2.56 to 3.26 Å) and 3.7 Mg–O (2.11 to 2.17 Å) bonds per nm², for the two new faces together.", "The slab's two sides differ, so its energy and stress are their means, and any pair of numbers is in the order of the terminations.", "The slab is bare and stoichiometric. A learned potential (PET-OMat) chose its cut.", "The remaining notes are on the crystal's structure and ground state.", "The gap in r²SCAN is typically 20 to 30% too narrow, by our tests."], "caution": "Some of these results are doubtful; see the notes after them.", "values": {"mean_surface_energy_J_per_m2": null, "ionisation_energy_eV": null, "electron_affinity_eV": null}, "structure": {"cell": {"a": 9.727, "c": 7.284}, "sites": [["Ba", "1a", 0, 0, 0], ["Ba", "2d", "1/3", "2/3", 0.0085], ["Ba", "6g", 0.0021, 0.3341, 0.6811], ["Mg", "1b", 0, 0, 0.5], ["Mg", "2d", "1/3", "2/3", 0.5178], ["Si", "6g", 0.0093, 0.3379, 0.2427], ["O", "6g", 0.0013, 0.8254, 0.6756], ["O", "6g", 0.0514, 0.3572, 0.0275], ["O", "6g", 0.1562, 0.6656, 0.701], ["O", "6g", 0.1558, 0.4903, 0.3513]], "relaxed_in": "r²SCAN", "starting_structure": "a calculated one from the Materials Project", "slab": {"atoms": 126, "thickness_A": 16.5, "surface_cell": {"a": 9.73, "b": 12.15, "gamma": 66.4}}}, "ground_state": {"method": "r²SCAN", "program": "dft", "energy_above_hull_meV_per_atom": 3, "magnetic_order": "none"}, "notes_on_the_results": {"notes": ["Those differ slightly, which adds to the error of any difference between the runs, and can by itself fail a check.", "As cut, the slab has an electric field inside, from a polar cut or from charge that passes between its sides, and it wasn't relaxed. Another termination of this face needn't have one. Such a field tilts a slab's levels, and makes its energy depend on its thickness. So its figures are unreliable, and none is given as a value."], "on_the_method": {"known_error": "None applies, since it gives no value."}}, "run_times": {"this_property": ["The learned potential PET-OMat, first guess at the structure, which DFT may not use (42 atoms): 12 s on 4 vCPUs (Intel Xeon).", "The learned potential PET-OMat, screening and relaxations of candidate slabs, 6 runs: from 2.3 min (at most 128 atoms, 1 face) to 12 min (at most 200 atoms, 4 faces) on 16 vCPUs (AMD EPYC), summing to 34 min.", "r²SCAN relaxation in a fixed cell, 2 runs (6 k-points, cell with vacuum): 36 s (84 atoms, 6 steps) and 71 s (126 atoms, 7 steps) on 16 vCPUs (Intel Xeon).", "r²SCAN single point, 16 runs: from 13 s (42 atoms, 3×3×3 k-mesh) to 16 min (126 atoms, 30 k-points, cell with vacuum) on 16 vCPUs (Intel Xeon), summing to 57 min.", "r²SCAN single point (42 atoms, 24 k-points): 44 s on 4 vCPUs (Intel Xeon).", "r²SCAN single point with band energies (126 atoms, 9 k-points, bands at 17 k-points, cell with vacuum): 4.0 min on 16 vCPUs (Intel Xeon).", "r²SCAN single point with band energies, 2 runs (42 atoms, bands at 1 k-point): 25 s (9 k-points) and 28 s (12 k-points) on 4 vCPUs (Intel Xeon).", "r²SCAN single point (210 atoms, 4 k-points, cell with vacuum): 31 min on 16 vCPUs (Intel Xeon).", "r²SCAN single point (210 atoms, 25 k-points, cell with vacuum): 4.6 h on 32 vCPUs (Intel Xeon).", "HSE06 single point (42 atoms, 9 k-points): 22 s on 16 vCPUs (AMD EPYC).", "Together these used 183 vCPU-hours.", "These runs were for 5 cuts of its faces together."]}}